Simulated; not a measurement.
{"formula": "HfTiN", "space_group": "P3m1", "property": "orbital make-up of the electronic states", "method": {"name": "r²SCAN, with Löwdin's projections of the states", "program": "our DFT code", "known_error": "In our tests on 61 crystals, our DFT code and VASP agreed within 0.05 eV on a centre and 1 point on a share nine times in ten, but another choice of orbitals often changes a share by 10 to 60% of itself, and typically moves a centre by 0.1 eV, or by 0.3 for an early metal's d and 0.7 for a metal's p."}, "notes": ["Our DFT code projects the states on free atoms' orbitals, made orthogonal by Löwdin's method, and our own script averages over energy, so counts and shares are approximate.", "A shell's centre is the mean energy of the middle 80% of its filled states, over all its element's atoms, and its marks are the means around their 10% and 90% points. Its count includes its share of the bonds, so a formally empty shell has one too.", "What a shell has below the lowest energy that is counted, as in the 2s bands of N, O and F, is left out, so its count can be short.", "Energies are from the Fermi level, and states are counted down to −12 eV. A shell may have gaps between its marks, so its centre is a mean and needn't be a level. Weight in a distant band can pull a mark far out, and the centre too.", "Densities of states are of both spins, and are converged to about 5%, except beside narrow peaks and in dips. Those at the Fermi level are averaged over about 0.1 eV, so beside a steep edge they take in its tail.", "The rest of the states lies in shells that aren't named, such as most elements' outer s, or in no orbital, as between the atoms. Most metals' empty p shells aren't projected on, so their neighbours' counts and shares take in part of that weight.", "These states are calculated without spin–orbit coupling, which would split Hf 5d."], "caution": "The crystal's structure or ground state is in some doubt; see the notes after the results.", "values": {"filled_shells": {"Hf 5d": {"electrons_per_atom": 2.7, "centre_eV": -2.26, "lower_mark_eV": -5.9, "upper_mark_eV": -0.3}, "Ti 3d": {"electrons_per_atom": 2.7, "centre_eV": -1.86, "lower_mark_eV": -5.5, "upper_mark_eV": -0.2}, "N 2p": {"electrons_per_atom": 4.1, "centre_eV": -5.22, "lower_mark_eV": -6.4, "upper_mark_eV": -3.7}}, "states_at_the_fermi_level_per_eV_per_atom": 0.84, "mean_states_per_eV_per_atom_in_ranges_from_the_fermi_level": {"−1.5 to 0 eV": 0.79, "−0.3 to 0 eV": 0.85, "0 to 0.3 eV": 0.64, "0 to 1.5 eV": 0.45}, "shares_at_the_fermi_level_percent": {"Ti 3d": 50, "Hf 5d": 34, "N 2p": 5, "the rest": 11}, "states_at_the_fermi_level_per_eV_per_atom_of_its_element": {"Hf 5d": 0.86, "Ti 3d": 1.27, "N 2p": 0.13}}, "structure": {"cell": {"a": 3.122, "c": 4.969}, "sites": [["Hf", "1a", 0, 0, 0], ["Ti", "1b", "1/3", "2/3", 0.4912], ["N", "1c", "2/3", "1/3", 0.2644]], "relaxed_in": "r²SCAN", "starting_structure": "a calculated one from the Alexandria database"}, "ground_state": {"method": "r²SCAN", "program": "our DFT code", "energy_above_hull_meV_per_atom": 65, "magnetic_order": "ferromagnetic", "kind_of_order_is_decided_in_this_method": false}, "notes_on_the_results": {"notes": ["Within 1.5 eV of the Fermi level the density of states, per eV and atom and averaged over about 0.1 eV, is highest (1.14) at −1.05 eV. It stays above half of that from −1.33 to +0.18 eV. Within 1.5 eV of the Fermi level it is lowest (0.23) at +0.60 eV.", "The remaining notes are on the crystal's structure and ground state.", "Another structure of this formula, one from OQMD in space group Cmmm, lies 46 meV per atom below the crystal.", "The magnetic order is undecided, since the lowest states are too close to rank with confidence. DFT often gives a metal weak moments that the real one lacks, so this one's may not be real."]}, "run_times": {"this_property": ["Our DFT code, r²SCAN single point with density of states (3 atoms, 1,183 k-points, 7,488-point k-mesh for the density of states, spin-polarised): 84 s on 4 vCPUs (AMD EPYC).", "Our DFT code, r²SCAN single point with density of states (3 atoms, 4,400 k-points, 7,488-point k-mesh for the density of states, spin-polarised): 40 s on 16 vCPUs (AMD EPYC).", "Together these used 16 vCPU-minutes."]}}